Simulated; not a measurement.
{"property": "adsorption energy beyond DFT", "adsorbate": "HCl", "adsorbate_name": "hydrogen chloride", "adsorbate_formula": "HCl", "surface": "bare Ta(110)", "series": ["Adsorption of the hydrides of Si, P, S and Cl on bare Ta(110), changing the element", "Adsorption of the hydrogen halides on bare Ta(110), changing the halogen", "Adsorption of chlorinating gases on bare Ta(110), changing the gas", "Adsorption of HCl on the close-packed faces of bare metals, changing the metal"], "definition": "The energy of the slab with one adsorbate, less those of the relaxed clean slab and the free adsorbate, so that a negative one means binding. It has no zero-point, thermal or spin–orbit term.", "slab": "The slab was cut from the bulk crystal, with 4 atomic layers. The lowest 2 are held at the bulk's places. Its cell has 64 Ta, and one adsorbate on one side, which is 0.81 per nm².", "structures": "A value beyond DFT is from single points on r²SCAN+rVV10's lattice and structures, and not at its own minimum. The structure with the adsorbate is the lowest found in which it stays whole, from poses that learned potentials proposed. Its Cl is bonded to 1 Ta of the surface.", "methods": {"RPA": "Exact exchange and the RPA's correlation on PBEsol's orbitals, with PAW, cutoffs of 570 eV for the orbitals and 200 eV for the response, and the DFT code's own corrections for that cutoff and for the mesh. It takes the whole slab, without spin, in a cell 24 Å high, with a shifted 2×2 mesh, and the free adsorbate in a box. The slab has Fermi–Dirac smearing of 0.1 eV.", "the functionals": "Plane-wave PAW DFT, with a dipole correction and Gaussian smearing of 0.2 eV, extrapolated to none. r²SCAN+rVV10 relaxed the slabs at a cutoff of 570 eV with a shifted 3×3 mesh. rev-vdW-DF2, vdW-DF2 and RPBE each relaxed the lowest structure and its references again, with no search of its own (so a looser form may be lower in it) and with the slab scaled to its own lattice, at 510 eV (570 for vdW-DF2). The free adsorbate is in a box, at Γ with 0.01 eV of smearing. The DFT code's cutoffs are the middle of a smooth edge, and its single points have its search for lower electronic states. The slab's runs have no spin."}, "known_errors": {"beyond DFT": "This sort of face and adsorbate is unchecked against measurements. Against 16 measured energies of NH₃ and small organic molecules on Cu, Ag, Au and Pt, RPA erred by 0.12 eV (18%) on average, and missed our marks for changes between like cases; r²SCAN+rVV10 erred by 0.22 eV (31%) in the same cases. In tests of convergence alone, a finer mesh or a higher response cutoff moved the RPA by 0.01 eV (1%) on average.", "the functionals": "Against 16 measured energies of NH₃ and small organic molecules on Cu, Ag, Au and Pt, r²SCAN+rVV10 failed our check. It missed them by 0.22 eV on average (31% of their mean), always binding too strongly, and changes between like cases by 0.22 eV (42%). The other methods' errors in the energies were 11% in rev-vdW-DF2, 34% in vdW-DF2 and 55% in RPBE (4 cases). None of those adsorbates had Cl. Against the RPA on its own structures, on Cu, Ru, Mo and TiN, r²SCAN+rVV10 bound molecules more strongly by 0.42 eV on average (44%, in 38 cases), and atoms and radicals by 0.45 eV (12%, in 17). rev-vdW-DF2 did so by 21% and 13%. In 70 random cases, two searches that were at least as thorough as this one differed by over 0.05 eV in five (by up to 1.2 eV, or about 50%), and in a sixth only one of them found a minimum with the molecule whole. So a lower structure is missed in a few per cent or more. In 25 cases, 1.3 to 2 times the area moved the energy by 0.02 eV on average (1%), and 0.19 at most. On ten metallic faces two more held layers moved CO's and O's energies by 0.06 eV on average (2%), and by 0.13 at most."}, "notes": ["In r²SCAN+rVV10 the search also met a lower product of a reaction, so the whole adsorbate is at best metastable."], "adsorption_energy_eV": {"RPA": -0.14, "r²SCAN+rVV10": -0.35, "rev-vdW-DF2": -0.26, "vdW-DF2": -0.19, "RPBE": -0.05}, "agreement": "All the methods agree on the sign.", "structure": {"about": "In Å, from the slab's nearest atom, with z along the outward normal.", "cell_ang": [[11.41, 0.0, 0.0], [-3.803, 10.757, 0.0], [0.0, 0.0, 24.0]], "adsorbate": ["Cl 0.07 0.10 2.71", "H -0.65 -0.94 3.01"], "nearest_atoms_of_the_slab": ["Ta 0.00 0.00 0.00", "Ta -1.90 -2.69 -0.18", "Ta 0.95 -2.71 -0.17", "Ta -2.87 -0.01 -0.17", "Ta 2.86 -0.01 -0.17", "Ta -0.96 2.70 -0.17", "Ta 1.89 2.67 -0.17", "Ta 0.94 1.33 -2.38", "Ta -0.95 -1.34 -2.38", "Ta -0.96 -5.39 -0.15"]}, "run_times": ["the RPA on PBEsol's orbitals, in the DFT code, 3 runs (2 to 66 atoms): 21 to 291 s each on one H200."]}